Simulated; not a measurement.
{"formula": "KMgF3", "space_group": "Pm-3m", "property": "point defect", "of": {"defect": "O on F's site"}, "method": {"name": "HSE06 supercell at one k-point, with the atoms held where r²SCAN left them after a search in PBEsol, and corrected for its size", "program": "VASP 6.6.1, with our DFT code for the band gap and the permittivities, and pydefect 0.10.1 for the correction"}, "notes": ["Charges from +1 to −1 were calculated, in a supercell of 60 atoms whose images lie 9.8 Å apart. There, at one mean-value k-point, away from Γ, VASP relaxed ten defect structures with PBEsol, and then, with r²SCAN, the best at each charge that the defect held. A relaxation stops, often at its first step in the second functional, once it is predicted to gain under 4 meV more in the first or 8 meV in the second, and that gain is counted. One that runs out of steps may have up to 50 meV left. The size correction (after Kumagai and Oba) uses a static permittivity of 6.2.", "Each charge's spin was chosen at a k-point that splits degenerate levels, and in PBEsol unless another came close there, so a higher one may be the true one. Only the nearest neighbours are listed, so longer bonds may be left out.", "The remaining notes are on the crystal's structure and ground state.", "The gap of a halide in r²SCAN is typically 25 to 35% too narrow, by our tests."], "caution": "Some of these results are doubtful; see the notes after them.", "structure": {"cell": {"a": 3.981}, "sites": [["K", "1a", 0, 0, 0], ["Mg", "1b", 0.5, 0.5, 0.5], ["F", "3c", 0, 0.5, 0.5]], "relaxed_in": "r²SCAN", "starting_structure": "a measured one from the Crystallography Open Database"}, "values": {"host_band_gap_eV": 9.61, "stable_charges": [1, 0, -1], "transition_levels": [{"charges": "+1/0", "above_valence_band_eV": 1.56, "below_conduction_band_eV": 8.05}, {"charges": "0/-1", "above_valence_band_eV": 5.02, "below_conduction_band_eV": 4.59}]}, "ground_state": {"method": "r²SCAN", "program": "our DFT code", "energy_above_hull_meV_per_atom": 0, "magnetic_order": "none"}, "notes_on_the_results": {"notes": ["VASP then ran HSE06 on three of the defect's structures and on the perfect cell, with the atoms held. Those are the states that were stable in r²SCAN or might become so, and the hybrid hasn't tested any other charge. The valence-band top is the perfect cell's highest level, moved by r²SCAN's step from its k-point to the true top, and the gap of 9.6 eV is HSE06's by our DFT code.", "As the Fermi level rises through the gap, the defect's charge goes from +1 to 0, then −1. (+1/0) lies 1.56 eV above the valence-band top and 8.05 eV below the conduction-band bottom. (0/−1) lies 5.02 eV above the valence-band top and 4.59 eV below the conduction-band bottom.", "Counting from the valence-band top, the study from r²SCAN's energies, in the same gap, has (+1/0) at 1.65 eV; (0/−1) at 4.98 eV.", "At a charge of −1, it has 2 Mg at 1.91 Å and 4 K at 2.69 Å, where F had 2 Mg at 1.99 Å and 4 K at 2.81 Å. At a charge of 0, with one unpaired electron and 93% of the atoms' spin on one O, it has 2 Mg at 2.03 Å and 4 K at 2.82 Å, where F had 2 Mg at 1.99 Å and 4 K at 2.81 Å. At a charge of +1, with two unpaired electrons and 88% of the atoms' spin on one O, it has 2 Mg at 2.16 Å and 4 K at 2.96 Å, where F had 2 Mg at 1.99 Å and 4 K at 2.81 Å.", "HSE06 often makes so wide a gap too narrow, by a few tenths of an eV or, in the widest, by over 2 eV, so levels may lie further from one edge or both than is given, and one just inside the true gap may be missed."], "on_the_method": {"known_error": "Only two deep acceptors' levels were checked, which were 0.06 and 0.13 eV deeper than measured."}}, "run_times": {"this_property": ["Our DFT code, r²SCAN single point (5 atoms, 128 k-points): 5 s on 4 vCPUs (AMD EPYC).", "Our DFT code, HSE06 single point with band energies (5 atoms, 5×5×5 k-mesh, bands at 1 k-point): 14 s on 16 vCPUs (AMD EPYC).", "Our DFT code, r²SCAN single point with band energies (5 atoms, 250 k-points, bands at 4 k-points): 5 s on 4 vCPUs (AMD EPYC).", "Our DFT code, r²SCAN DFPT Γ-point phonons, permittivity and Born charges with their ground state (5 atoms, 128 k-points, further k-points of its own for the field's response): 13 s on 4 vCPUs (AMD EPYC).", "pydefect, finite-size charge corrections, 11 runs: 2 to 3 s each on 4 vCPUs (AMD EPYC), summing to 25 s.", "Its runs, timed or not, include those on the perfect crystal, and the semilocal search for the defect's structures."]}}